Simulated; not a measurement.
{"formula": "Y2Pd3In5", "space_group": "Cmc2_1", "property": "electric field gradients and quadrupole couplings", "method": {"name": "r²SCAN", "program": "our DFT code", "known_error": "In our tests on 74 crystals, 83 quadrupole couplings of various elements lay typically 10% from the measured ones, and within 25% four times in five, though small ones can be far off."}, "notes": ["The gradients are for atoms at rest. Vzz is the tensor's principal value of largest size. A coupling is the size of eQVzz/h, for the isotope's tabulated quadrupole moment Q (Stone, IAEA, INDC(NDS)-0833, 2021). A site's number counts its element's sites in the structure's order.", "Spin–orbit coupling is left out, which can move the gradients at and beside In. In our tests it moved some heavy elements' by next to nothing, and Bi's in Bi₂Se₃ by over half."], "caution": "Some of these results are doubtful; see the notes after them.", "values": {"sites": {"Y1": {"Vzz_1e21_V_per_m2": 3.58, "asymmetry": 0.78}, "Y2": {"Vzz_1e21_V_per_m2": 5.84, "asymmetry": 0.37}, "Pd1": {"Vzz_1e21_V_per_m2": 9.39, "asymmetry": 0.21, "isotope": "105Pd", "quadrupole_coupling_size_MHz": 150, "highest_NQR_line_MHz": 44.5}, "Pd2": {"Vzz_1e21_V_per_m2": 1.7, "asymmetry": 0.75, "isotope": "105Pd", "quadrupole_coupling_size_MHz": 27.1, "highest_NQR_line_MHz": 7.45}, "Pd3": {"Vzz_1e21_V_per_m2": 4.52, "asymmetry": 0.42, "isotope": "105Pd", "quadrupole_coupling_size_MHz": 72.2, "highest_NQR_line_MHz": 21.0}, "In1": {"Vzz_1e21_V_per_m2": 13.3, "asymmetry": 0.53, "Vzz_axis": "at 89° to its shortest bond (to Pd)", "isotope": "115In", "quadrupole_coupling_size_MHz": 248, "highest_NQR_line_MHz": 40.5}, "In2": {"Vzz_1e21_V_per_m2": -6.17, "asymmetry": 0.58, "Vzz_axis": "at 38° to its shortest bond (to Pd)", "isotope": "115In", "quadrupole_coupling_size_MHz": 115, "highest_NQR_line_MHz": 18.6}, "In3": {"Vzz_1e21_V_per_m2": 6.4, "asymmetry": 0.17, "Vzz_axis": "at 89° to its shortest bond (to Pd)", "isotope": "115In", "quadrupole_coupling_size_MHz": 120, "highest_NQR_line_MHz": 19.9}, "In4": {"Vzz_1e21_V_per_m2": -10.8, "asymmetry": 0.46, "Vzz_axis": "at 28° to its shortest bond (to Pd)", "isotope": "115In", "quadrupole_coupling_size_MHz": 201, "highest_NQR_line_MHz": 33.0}, "In5": {"Vzz_1e21_V_per_m2": 9.43, "asymmetry": 0.21, "Vzz_axis": "towards a neighbouring Pd", "isotope": "115In", "quadrupole_coupling_size_MHz": 176, "highest_NQR_line_MHz": 29.2}}}, "structure": {"cell": {"a": 4.51, "b": 26.491, "c": 7.195}, "sites": [["Y", "4a", 0, 0.0214, 0], ["Y", "4a", 0, 0.3253, 0.0742], ["Pd", "4a", 0, 0.1084, 0.7564], ["Pd", "4a", 0, 0.2732, 0.5842], ["Pd", "4a", 0, 0.4538, 0.7803], ["In", "4a", 0, 0.0983, 0.3702], ["In", "4a", 0, 0.2063, 0.8748], ["In", "4a", 0, 0.2087, 0.2869], ["In", "4a", 0, 0.3763, 0.5191], ["In", "4a", 0, 0.4476, 0.1699]], "relaxed_in": "r²SCAN", "starting_structure": "a calculated one from the Alexandria database"}, "ground_state": {"method": "r²SCAN", "program": "our DFT code", "energy_above_hull_meV_per_atom": 15, "magnetic_order": "none"}, "notes_on_the_results": {"notes": ["By Löwdin's projections, In1's p orbital along the axis of Vzz holds 0.61 electrons, and the two across it 0.80 each on average; In4's p orbital along the axis of Vzz holds 0.78 electrons, and the two across it 0.63 each on average; In5's p orbital along the axis of Vzz holds 0.71 electrons, and the two across it 0.83 each on average. These counts move charge from anions to cations, so they compare only between sites with like neighbours, and to about 0.03 electron. In our tests an imbalance of under 0.2 electron followed the gradient poorly.", "The gradient at Pd1, Pd2 and Pd3 is what is left of large parts that cancel. In our repeats of gradients over 0.3 × 10²¹ V/m² that passed our other checks, our DFT code's and VASP's sizes differed by over a quarter at 3 of 36 sites of Pd and 12 of 55 of Pt.", "At Y1, Y2, Pd1, Pd2 and Pd3, a coarser mesh of k-points may change the gradient by up to a quarter, or by 0.04 × 10²¹ V/m² where it is small."]}, "run_times": {"this_property": ["Our DFT code, r²SCAN single point with electric field gradients, 2 runs (20 atoms): 32 s (288 k-points) and 2.1 min (450 k-points) on 16 vCPUs.", "Our DFT code, r²SCAN single point (20 atoms, 288 k-points): 2.6 min on 16 vCPUs (Intel Xeon).", "Together these used 84 vCPU-minutes."]}}